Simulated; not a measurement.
{"formula": "TeO2", "space_group": "P4_12_12", "property": "point defect", "of": {"defect": "Sn on Te's site"}, "method": {"name": "HSE06 supercell at one k-point, with the atoms relaxed from where r²SCAN left them after a search in PBEsol, and corrected for its size, with r²SCAN's changes of energy in a larger supercell of 96 atoms", "program": "VASP 6.6.1, with our DFT code for the band gap and the permittivities, and pydefect 0.10.1 for the correction", "known_error": "This sort of defect wasn't checked systematically, but donors' levels deeper than 0.1 eV were 0.3 eV from measured ones on average, and anion vacancies' 0.5 eV; those tests had no larger supercell and no relaxation in the hybrid."}, "notes": ["Charges from 0 to −2 were calculated, in a supercell of 48 atoms whose images lie 9.7 Å apart. There, at one mean-value k-point, away from Γ, VASP relaxed nine defect structures with PBEsol, and then, with r²SCAN, the best at each charge that the defect held. A relaxation stops, often at its first step in the second functional, once it is predicted to gain under 4 meV more in the first or 8 meV in the second, and that gain is counted. One that runs out of steps may have up to 50 meV left. The size correction (after Kumagai and Oba) uses a static permittivity of 20 to 24 by axis.", "Only the nearest neighbours are listed, so longer bonds may be left out.", "The remaining notes are on the crystal's structure and ground state.", "The gap in r²SCAN is typically 20 to 30% too narrow, by our tests."], "caution": "Some of these results are doubtful; see the notes after them.", "values": {"host_band_gap_eV": 4.16, "stable_charges": [0, -1, -2], "further_charges_may_be_stable": true, "transition_levels": [{"charges": "0/-1", "above_valence_band_eV": 2.34, "below_conduction_band_eV": 1.82}, {"charges": "-1/-2", "above_valence_band_eV": 2.35, "below_conduction_band_eV": 1.81}], "capture_of_a_carrier": {"charge_before": -1, "captures": "hole", "zero_phonon_line_eV": 2.34, "relaxation_energy_eV": 1.13, "mean_phonon_energy_meV": 53, "huang_rhys_factor": 21.3, "classical_barrier_to_nonradiative_capture_eV": 0.32, "emission_peak_if_radiative_eV": 1.21, "emission_width_at_300_K_eV": 0.66}}, "structure": {"cell": {"a": 4.845, "c": 7.704}, "sites": [["Te", "4a", 0.0299, 0.0299, 0], ["O", "8b", 0.1388, 0.262, 0.184]], "relaxed_in": "r²SCAN", "starting_structure": "a measured one from the Crystallography Open Database"}, "ground_state": {"method": "r²SCAN", "program": "our DFT code", "energy_above_hull_meV_per_atom": 0, "magnetic_order": "none"}, "notes_on_the_results": {"notes": ["VASP then relaxed the perfect cell and three of the defect's structures in HSE06, on the same lattice. The perfect cell's atoms moved by up to 0.02 Å, which gained 0.11 eV, and the defect's structures were given the same moves beforehand. The valence-band top is the perfect cell's highest level, moved by r²SCAN's step from its k-point to the true top, and the gap of 4.2 eV is HSE06's by our DFT code. These values leave out spin–orbit coupling, which narrows the ground state's gap by 0.09 eV.", "With r²SCAN, VASP also relaxed the states that are stable or nearly so in a larger supercell, of 96 atoms whose images lie 12.4 Å apart, and corrected them likewise. That changed their energies by −0.11 eV at 0, +0.04 eV at −1 and +0.04 eV at −2. HSE06 wasn't run in that cell, and its energies at those charges are given the same changes. A still larger cell might move a level by up to as much again, either way.", "As the Fermi level rises through the gap, the defect's charge goes from 0 to −1, then −2. (0/−1) lies 2.34 eV above the valence-band top and 1.82 eV below the conduction-band bottom. (−1/−2) lies 2.35 eV above the valence-band top and 1.81 eV below the conduction-band bottom. No positive state was found to be stable in the gap.", "Counting from the valence-band top, the study from r²SCAN's energies, in the same gap, has (0/−1) at 2.26 eV; (−1/−2) at 2.34 eV.", "At a charge of −2, it has 4 O at 2.14 to 2.32 Å, where Te had 4 O at 1.88 to 2.11 Å. At a charge of −1, with one unpaired electron and 53% of the atoms' spin on one Sn, it has 4 O at 2.01 to 2.15 Å, where Te had 4 O at 1.88 to 2.11 Å. At a charge of 0, it has 4 O at 1.94 to 2.00 Å, where Te had 4 O at 1.88 to 2.11 Å.", "The defect's own relaxation in HSE06 gained 0.03 eV at 0, 0.01 eV at −1 and 0.01 eV at −2.", "At a charge of −1 the defect can capture a hole from the valence-band top, which frees 2.34 eV. The atoms then move, by 4.4 amu^½ Å in mass-weighted distance, and give 1.13 eV to phonons, so the emission peaks at 1.21 eV. Of that relaxation, 0.33 eV is the correction for the cell's size, mostly for the ions' polarisation beyond it. The motion and its forces are only those within the cell. By the forces that set off that motion, the phonons' mean energy is 53 meV, and so the Huang–Rhys factor is 21. That makes the band 0.58 eV wide at half its height in the cold, and 0.66 eV at 300 K. The two states' parabolas cross 0.32 eV up, which is the classical barrier to capture without light. Any error in HSE06's gap passes into these energies. Stiff modes rule the phonons' mean energy, so the Huang–Rhys factor is a lower bound. In our one test, HSE06 put the emission of C in GaN 0.6 eV too low.", "No run was made at a positive charge, since the search stops where PBEsol shows no level of the defect's own for more holes, so such a state isn't ruled out.", "The charge −1 is stable by only 0.01 eV, which is within this method's error, so it may not be stable at all. HSE06 often makes so wide a gap too narrow, by a few tenths of an eV or, in the widest, by over 2 eV, so levels may lie further from one edge or both than is given, and one just inside the true gap may be missed.", "Another form of this crystal is 1 meV per atom lower, so this one may be unstable to a distortion that this supercell can't hold."]}, "run_times": {"this_property": ["Our DFT code, r²SCAN single point (12 atoms, 75 k-points): 4 s on 4 vCPUs (AMD EPYC).", "Our DFT code, HSE06 single point with band energies (12 atoms, 32 k-points, bands at 2 k-points): 31 s on 16 vCPUs (Intel Xeon).", "Our DFT code, r²SCAN single point with band energies (12 atoms, 108 k-points, bands at 4 k-points): 9 s on 4 vCPUs (Intel Xeon).", "Our DFT code, r²SCAN DFPT Γ-point phonons, permittivity and Born charges with their ground state (12 atoms, 75 k-points, 75-point k-mesh for the density and further k-points of its own for the field's response): 18 s on 16 vCPUs (AMD EPYC).", "pydefect, finite-size charge corrections, 11 runs: 2 to 3 s each on 4 vCPUs (AMD EPYC), summing to 26 s.", "Its runs, timed or not, include those on the perfect crystal, and the semilocal search for the defect's structures."]}}